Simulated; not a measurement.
{"formula": "Hf6In2S", "space_group": "Fm-3m", "property": "relaxed structure and formation energy", "method": {"name": "r²SCAN", "program": "dft", "known_error": "On alloys and other crystals with few anions or none in our tests, it missed measured formation enthalpies by 0.05 eV per atom and volumes by 1.5% on average. Its competing phases and elements may have used any of our builds. Put on one zero, their energies agreed within 0.13 meV per atom in nine of ten, but about one magnetic run in fifty ended in another state."}, "notes": ["A learned potential took the relaxation's first steps, and DFT finished it. No distortion of lower symmetry was looked for, except any that an order of spins or orbitals brings, so the crystal may be unstable against one.", "The values with spin–orbit coupling rest on a further run, with no atom moved. All the others leave it out.", "The hull is built from a list of measured and predicted phases of these elements, in the same method. Most of those were relaxed by a learned potential and then loosely by DFT, which in a few left the potential's cell as it was.", "In our tests the cohesive energies of 22 transition metals missed by 0.4 eV per atom on average, and a compound carries its elements' errors in proportion.", "The formation energy is relative to hcp Hf, tetragonal In and orthorhombic S₈.", "Our list of phases has no other structure of this formula, so none was compared.", "In an intermetallic compound, boride, carbide or silicide of a transition metal, the gap in r²SCAN can be too wide as well as too narrow."], "caution": "Some of these results are doubtful; see the notes after them.", "structure": {"cell": {"a": 9.179}, "sites": [["Hf", "24e", 0.2692, 0, 0], ["In", "8c", 0.25, 0.25, 0.25], ["S", "4a", 0, 0, 0]], "relaxed_in": "r²SCAN", "before_relaxation": {"source": "a calculated one from the Alexandria database", "space_group": "Fm-3m", "cell": {"a": 9.216}, "sites": [["Hf", "24e", 0.269, 0, 0], ["In", "8c", 0.25, 0.25, 0.25], ["S", "4a", 0, 0, 0]]}}, "values": {"formation_energy_eV_per_atom": -0.487, "energy_above_hull_meV_per_atom": 55, "cohesive_energy_eV_per_atom": 5.59, "band_gap_eV": 0.17, "gap_is_direct": false, "least_direct_gap_eV": 0.21, "density_g_per_cm3": 11.45, "volume_Å3_per_atom": 21.48, "magnetic_order": "none", "formation_energy_with_spin_orbit_eV_per_atom": -0.486, "band_gap_with_spin_orbit_eV": 0.14, "least_direct_gap_with_spin_orbit_eV": 0.19, "dimensions_of_bonding": 3, "is_polar": false, "nearest_neighbours_Å": {"Hf–S": 2.47, "Hf–In": 3.25}, "neighbours": {"Hf": "1 S at 2.47 Å, 8 Hf (4 at 3.00 and 4 at 3.49 Å) and 4 In at 3.25 Å", "In": "12 Hf at 3.25 Å [cuboctahedron]", "S": "6 Hf at 2.47 Å [SHf₆ octahedron]"}, "lowest_mixture_of_other_formulas": [{"formula": "Hf3In", "space_group": "I4/mmm", "share_of_atoms": 0.444, "formation_energy_eV_per_atom": -0.185, "structure_is_by_analogy": true}, {"formula": "Hf5In3S", "space_group": "P6_3/mcm", "share_of_atoms": 0.333, "formation_energy_eV_per_atom": -0.6, "structure_is_by_analogy": true}, {"formula": "Hf2S", "space_group": "P6_3/mmc", "share_of_atoms": 0.222, "formation_energy_eV_per_atom": -1.17, "structure_is_from": "the Materials Project"}], "energy_above_that_mixture_meV_per_atom": 55}, "notes_on_the_results": {"notes": ["With a gap as narrow as this crystal's, r²SCAN can put the wrong valley lowest, as it does in Ge.", "No moments survive from a start with parallel spins.", "The band gap is indirect, from a point near k = (1, 0.22, 0) to a point near k = (0.99, 0.22, 0.22). At their nearest, the two edges' k-points lie 0.15 Å⁻¹ apart. The least direct gap lies at a point near k = (0.99, 0.2, 0.2). Here k is in the reciprocal axes of the conventional cell.", "Spin–orbit coupling changes the gap by at most a third, and on average narrows the direct gaps by under a third of the least one, so the bands are taken not to be inverted by it."]}, "run_times": {"relaxation_and_ground_state": ["The learned potential PET-MAD, first guess at the structure, which DFT may not use (9 atoms): 10 s on 4 vCPUs (AMD EPYC).", "r²SCAN single point, 5 runs (9 atoms): from 4 s (4×4×4 k-mesh, light settings) to 12 s (4×4×4 k-mesh, spin-polarised) on 4 vCPUs (AMD EPYC), summing to 33 s.", "r²SCAN relaxation (9 atoms, 5×5×5 k-mesh, 4 steps): 7 s on 4 vCPUs (AMD EPYC).", "r²SCAN single point with band energies, 5 runs (9 atoms, 5×5×5 k-mesh): from 8 s (bands at 23 k-points) to 12 s (bands at 32 k-points) on 4 vCPUs (AMD EPYC), summing to 46 s.", "r²SCAN+SOC single point with band energies (9 atoms, 4×4×4 k-mesh, bands at 11 k-points): 17 s on 4 vCPUs (AMD EPYC).", "r²SCAN+SOC single point with band energies (9 atoms, 4×4×4 k-mesh, with a search for the band edges over many further k-points): 9 s on 16 vCPUs (AMD EPYC).", "Together these used 9.9 vCPU-minutes."]}}